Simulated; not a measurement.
{"formula": "PuPd6Hg", "space_group": "P4/mmm", "property": "orbital make-up of the electronic states", "method": {"name": "r²SCAN, with Löwdin's projections of the states", "program": "our DFT code", "known_error": "In our tests on 61 crystals, our DFT code and VASP agreed within 0.05 eV on a centre and 1 point on a share nine times in ten, but another choice of orbitals often changes a share by 10 to 60% of itself, and typically moves a centre by 0.1 eV, or by 0.3 for an early metal's d and 0.7 for a metal's p."}, "notes": ["Our DFT code projects the states on free atoms' orbitals, made orthogonal by Löwdin's method, and our own script averages over energy, so counts and shares are approximate.", "A shell's centre is the mean energy of the middle 80% of its filled states, over all its element's atoms, and its marks are the means around their 10% and 90% points. Its count includes its share of the bonds, so a formally empty shell has one too.", "Energies are from the Fermi level, and states are counted down to −12 eV, or −17 for Pu 6d and Hg 5d. A shell may have gaps between its marks, so its centre is a mean and needn't be a level. Weight in a distant band can pull a mark far out, and the centre too.", "In reality the 5f states of Pu are much changed by spin–orbit coupling and by correlation, which are left out, so their figures are only a rough guide.", "Densities of states are of both spins, and are converged to about 5%, except beside narrow peaks and in dips. Those at the Fermi level are averaged over about 0.1 eV, so beside a steep edge they take in its tail.", "The rest of the states lies in shells that aren't named, such as most elements' outer s, or in no orbital, as between the atoms. Most metals' empty p shells aren't projected on, so their neighbours' counts and shares take in part of that weight.", "The d shell of Pu is wide enough to take in part of the neighbours' states, so its weight in the filled states and at the Fermi level can be too high.", "These states are calculated without spin–orbit coupling, which would split Hg 5d.", "The remaining notes are on the crystal's structure and ground state.", "A partly filled 5f shell has several states in r²SCAN, and a calculation can end in one that is up to 0.1 eV per atom above the lowest, with another gap and another ranking of the magnetic orders. In our tests, r²SCAN's volumes for metals with moments on plutonium ran from 6% too small to 10% too large.", "The ground state's moments on plutonium are the spins alone, without the orbital moments that spin–orbit coupling brings. The real moments on plutonium, and their order, may be quite different, and in many such metals they vanish.", "DFT can miss strong correlation in the 5f bands of plutonium, so the real states at the Fermi level may be quite different.", "r²SCAN can give a metal moments that are too large, or that the real one lacks, and can choose the wrong order."], "caution": "The crystal's structure or ground state is in some doubt; see the notes after the results.", "values": {"filled_shells": {"Pu 6d": {"electrons_per_atom": 2.7, "centre_eV": -3.08, "lower_mark_eV": -4.8, "upper_mark_eV": -0.7}, "Pu 5f": {"electrons_per_atom": 5.0, "centre_eV": -1.89, "lower_mark_eV": -3.4, "upper_mark_eV": -1.1}, "Pd 4d": {"electrons_per_atom": 9.3, "centre_eV": -2.54, "lower_mark_eV": -4.3, "upper_mark_eV": -0.9}, "Hg 5d": {"electrons_per_atom": 9.9, "centre_eV": -7.26, "lower_mark_eV": -7.4, "upper_mark_eV": -5.7}}, "states_at_the_fermi_level_per_eV_per_atom": 0.38, "mean_states_per_eV_per_atom_in_ranges_from_the_fermi_level": {"−1.5 to 0 eV": 1.36, "−0.3 to 0 eV": 0.62, "0 to 0.3 eV": 0.82, "0 to 1.5 eV": 0.56}, "shares_at_the_fermi_level_percent": {"Pd 4d": 40, "Pu 5f": 18, "Pu 6d": 14, "Hg 5d": 1, "the rest": 27}, "states_at_the_fermi_level_per_eV_per_atom_of_its_element": {"Pu 6d": 0.42, "Pu 5f": 0.56, "Pd 4d": 0.2, "Hg 5d": 0.039}}, "structure": {"cell": {"a": 4.074, "c": 8.102}, "sites": [["Pu", "1a", 0, 0, 0], ["Pd", "1c", 0.5, 0.5, 0], ["Pd", "1d", 0.5, 0.5, 0.5], ["Pd", "4i", 0, 0.5, 0.2482], ["Hg", "1b", 0, 0, 0.5]], "relaxed_in": "r²SCAN", "starting_structure": "a calculated one from the Open Quantum Materials Database"}, "ground_state": {"method": "r²SCAN", "program": "our DFT code", "energy_above_hull_meV_per_atom": 0, "magnetic_order": "antiferromagnetic", "kind_of_order_is_decided_in_this_method": false}, "notes_on_the_results": {"notes": ["Within 1.5 eV of the Fermi level the density of states, per eV and atom and averaged over about 0.1 eV, is highest (2.44) at −1.40 eV. Within 1.5 eV of the Fermi level it is lowest (0.13) at +0.90 eV.", "The remaining notes are on the crystal's structure and ground state.", "Its orders lie further apart than couplings of spins could put them, mostly by their fillings of the 5f orbitals, so the order is in doubt."]}, "run_times": {"this_property": ["Our DFT code, r²SCAN single point with density of states (16 atoms, 225 k-points, 1,296-point k-mesh for the density of states, spin-polarised): 58 s on 16 vCPUs (AMD EPYC)."]}}